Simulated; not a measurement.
{"title": "A matched pair for the selective deposition of HfO₂: Hf(NMe₂)₄, with NMe₃ as the inhibitor, on Ru(0001) and on HfO₂", "precursor": "Hf(NMe₂)₄ [tetrakis(dimethylamido)hafnium]", "inhibitor": "NMe₃ [trimethylamine]", "co-reactant": "H₂O [water]", "series": ["Selective deposition: Hf(NMe₂)₄ [tetrakis(dimethylamido)hafnium], after each inhibitor, on two surfaces. The first is bare Ru(0001), and the second is amorphous HfO₂ with 6.7 OH per nm²"], "method": "Plane-wave PAW DFT, on periodic slabs. Learned potentials quenched any glass and proposed the poses and paths, and r²SCAN+rVV10 refined the lowest, so it gives the structures, bond lengths and charges. The other functionals' energies are single points on those structures, with hybrids only where the slab has a gap. A lower pose or path may exist, and only a few sorts of first reaction were searched. On a layer those were up to three sorts at what is left of the surface, and one attack on the inhibitor.", "known_errors": "Such calculations failed our test of whether they predict a measured selectivity. A kinetic rule, which we fixed beforehand, turned their energies into a call of growth on one surface, on the other, or with no selectivity. It was right for 22 of 50 published cases (44%), where always saying “no selectivity” is right for 25. Of the 25 selective cases it got 6 and had 3 backwards, and it called 9 of the other 25 selective. Where all the functionals agreed it was right for 19 of 38. On 24 further cases it got 11, as does that same guess. This tests the slabs, the energies and that rule together, and says nothing of any one energy's accuracy. The simpler comparisons of rates that are given here weren't tested themselves, and neither they nor the methods' agreement should be read as a forecast of whether or where a film grows. Each surface is one small, ideal patch, which is taken to stay as it is. A rate is that of the most reactive site that was found, however scarce, so a face with few such sites can seem as reactive as one with many. Steps, grain boundaries, dirt, later reactions, the precursor's decomposition in the gas and the growth of nuclei are left out, so a ratio of first steps' rates isn't a film's selectivity. This method's transition states missed our check against measurements: r²SCAN+rVV10 put 18 of 19, mostly of small molecules on silicon and metals, lower against the gas than experiments do, and was off by 0.38 eV on average (76% of their mean size, or 3.7 decades in a rate at 250 °C), and rev-vdW-DF2 by 0.30 eV (59%). A second check judged r²SCAN+rVV10's mean errors by pass marks that we fixed beforehand. Its measurements are mostly of small molecules, and its desorptions mostly of weakly bound ones, near 200 K. The 55 free-energy barriers to desorption from metals were 22% off, mostly too high, which passes, but is no better than guessing one value for all (rev-vdW-DF2 was 30% off, mostly too low, and misses). Without Au and Ag r²SCAN+rVV10's error is 32%, which would miss. The 31 on bare oxides and graphite were 18% off, which passes (rev-vdW-DF2 was 29% off, and misses). The 20 prefactors of desorption were 1.5 decades off, mostly too high, which only just passes, but is no better than guessing one value for all. The 16 free-energy barriers to a first reaction on metals were 26% off, mostly too low, which misses (rev-vdW-DF2 was 26% off, mostly too low, and misses). The 14 free-energy barriers to a layer's decomposition on metals were 51% off, mostly too high, which misses, and is no better than guessing one value for all (rev-vdW-DF2 was 50% off, and misses). The worst was four times too high, in a perfect layer that left its fragments no free site, and 3 more layers gave no value. The 10 chances that a precursor reacts at a collision were 4.2 decades off, too high in 8, which misses, and is no better than guessing one value for all (rev-vdW-DF2 was 4.0 decades off, too high in 8, and misses). About half of those references are our estimates from the dose that saturates a face, whereas the calculation is for its best site. The 12 chances that H₂ or CH₄ reacts at a collision with a metal were 1.6 decades off, too high in 12, which passes (rev-vdW-DF2 was 1.0 decades off, too high in 10, and passes). The 43 full layers' densities were 27% off, which misses. On metals the outcome was right for 42 of 43 molecules that react on heating, and 18 of 27 that leave whole, which misses. Another 5 of its slowest cases hadn't ended. No rate was checked for a precursor of Mo, Ru or Hf, on a native oxide, or for any precursor on a layer.", "definitions": "Energies are electronic ones, in eV, with no zero-point term. A binding energy, a top and a reaction energy count from the surface and the molecule apart, and are negative where they lie lower. A reaction's top is its highest saddle, or what stands in for one, and its products may lie higher still. Its barrier is that top above the whole molecule's bound state, as it's given. No barrier was searched between that state and the gas or a path's start, so the desorption barrier is taken as the binding's size. A reaction's values are those of the site where its path was followed, and its product may lie lower at another. A table of the fastest reaction's rates takes each method's own fastest at each temperature. But on a layer each reaction's way in from the gas was followed too, and gives the top where it's the harder step. A layer's loss counts from the intact layer, with any co-reactant apart. It's that of one of the better-held molecules, so a weaker one may go sooner, and the last ones later. A method that has no value for it is given r²SCAN+rVV10's in the fates. Those and the uptakes are a freshly dosed layer's, before any co-reactant. A star marks what is bound to the surface, and ·H a molecule or ligand that has taken up a hydrogen.", "rates": {"about": "Rates are by transition-state theory, from each named method's energies on r²SCAN+rVV10's structures, with a value for each temperature. The spread is the range of the methods' logarithms. rev-vdW-DF2 and optB88-vdW are close kin, so their agreement shows little. Gases are ideal, with their translation, rigid rotation, symmetry number and spin. Calculated vibrations are r²SCAN+rVV10's harmonic ones, of the whole molecule and of the surface's light atoms that it engages. A small imaginary one counts as real, and any under 50 cm⁻¹ is raised to that. Estimated vibrations come from a rule of ours, which turns a gas's rigid motions into soft vibrations and is fitted to calculated ones, so their prefactors are only typical ones. On 919 calculated states, most of them outside that fit, it misses the free energy's thermal part by 12% on average (about 13-fold in a rate at 280 °C), and by far more with bulky ligands, so it's shifted to match a like calculated state where there is one. For a bulky precursor that is bonded or reacting on an insulator's layer, that shift instead comes from fits of ours to how tightly its structure is held, made on about 4,000 calculated states. With each face left out in turn, they miss those states' thermal part by 5% on average (about threefold in a rate at 250 °C). They're less sure in the most crowded states, and at a top that is no saddle. On a conductor's layer the same fits are used, and are less sure, since they were made on insulators. They're corrected there by half of their mean miss on the clean face, for that precursor or else for others. Every site is taken to cover 0.2 nm², to match the calculated one, to ignore its neighbours and to trap each molecule that strikes it while it's empty. Desorption follows from that by detailed balance. “At once” marks a constant over kT/h, about 10¹³ s⁻¹, where this theory fails and no spread is given. A reaction's rate is how fast an unreacted site is converted for good, if that were its only reaction. A product can fall back until its by-product leaves, or until a further step uses it up, which is assumed to take a second. Only the time that a site spends unreacted is counted, so a rate can exceed that step's. A layer's group that leaves as a molecule counts as lost only once it's in the gas. An H atom that splits off an arriving molecule on a metal is assumed not to return. The rate includes the wait for a molecule, so it can't exceed the collisions, and methods that all reach that limit may still differ on the barrier. Tunnelling, other conformers and a weakly bound molecule's free gliding are left out, so the spread isn't the whole error. These are single steps on an ideal face, and not rates of growth.", "celsius": [150, 250, 350], "pressures_Pa": {"precursor": 10, "inhibitor": 100, "co-reactant": 100}}, "surfaces": {"Ru(0001)": {"is": "bare Ru(0001)", "work_function_eV": {"r²SCAN+rVV10": 5.15}}, "HfO₂": {"is": "amorphous HfO₂ with 6.7 OH per nm²", "note": "This is one patch of 1.2 nm² of one glass, whose sites differ from each other and from other patches'.", "slab's_band_edges_from_the_vacuum_eV": {"r²SCAN+rVV10": {"highest_filled": -5.69, "lowest_empty": -1.4}, "HSE06-D3(BJ)": {"highest_filled": -6.39, "lowest_empty": -1.07}}}}, "precursor_on_the_clean_surfaces": {"Ru(0001)": {"cell": "1.01 nm², 64 atoms before the gas, 3×3 k-points and 510 eV", "doubts": ["Some of these results are doubtful; see the notes after them."], "whole_molecule": {"held_by": "3 bonds between its Hf and the face's Ru and 3 bonds between its N and the face's Ru", "shortest_distances_Å": {"its Hf to the face's Ru": 2.85, "its N to the face's Ru": 2.22}, "its_most_stretched_bond": "Hf–N, by 5%", "bader_charge_of_the_bound_molecule_e": 0.01, "binding_energy_eV": {"r²SCAN+rVV10": -4.0, "rev-vdW-DF2": -3.24, "optB88-vdW": -3.21, "spread": "0.79 eV (20%)"}, "vibrations": "calculated", "desorption": {"log10_rate_constant_per_second": {"r²SCAN+rVV10": [-23.9, -14.8, -8.6], "rev-vdW-DF2": [-14.8, -7.4, -2.5], "optB88-vdW": [-14.5, -7.2, -2.3], "spread": [9.4, 7.6, 6.3]}}}, "fastest_reaction_by_r²SCAN+rVV10_at_250_C": {"equation": "Hf(NMe₂)₄ → C₈H₂₃HfN₄* + H*, by C–H scission", "doubts": ["Some of these results are doubtful; see the notes after them."], "sort": "scission of one of its C–H bonds", "lengths_at_its_top_Å": {"C–H, parting": 1.52}, "bader_charge_of_the_gas's_atoms_at_its_end_e": -0.48, "barrier_eV": {"r²SCAN+rVV10": 0.43, "rev-vdW-DF2": 0.4, "optB88-vdW": 0.49, "spread": "0.09 eV (21%)"}, "reaction_energy_eV": {"r²SCAN+rVV10": -4.51, "rev-vdW-DF2": -3.7, "optB88-vdW": -3.55, "spread": "0.96 eV (21%)"}, "vibrations": "calculated", "notes_on_the_results": {"doubts": ["On its path the molecule comes near its periodic image, so the values include that contact."]}}, "log10_rate_of_the_fastest_reaction_per_site_per_second": {"r²SCAN+rVV10": [4.1, 4.1, 4.0], "rev-vdW-DF2": [4.1, 4.1, 4.0], "optB88-vdW": [4.1, 4.1, 4.0], "spread": [0.0, 0.0, 0.0]}, "other_reactions": [{"equation": "Hf(NMe₂)₄ → Hf(NMe₂)₃* + NMe₂*", "doubts": ["Some of these results are doubtful; see the notes after them."], "r²SCAN+rVV10": {"reaction_energy_eV": -3.94}, "notes_on_the_results": {"doubts": ["At 250 °C its product mostly falls back.", "On its path the molecule comes near its periodic image, so the values include that contact."]}}], "notes_on_the_results": {"doubts": ["The bound molecule comes within 2.8 Å of its periodic image, so its energy includes that contact."]}}, "HfO₂": {"cell": "1.19 nm², 105 atoms before the gas, 1×1 k-points and 540 eV", "doubts": ["Some of these results are doubtful; see the notes after them."], "whole_molecule": {"held_by": "1 bond between its Hf and the face's O, 1 bond between its N and the face's Hf and 1 hydrogen bond between its N and the face's H", "shortest_distances_Å": {"its Hf to the face's O": 2.13, "its N to the face's Hf": 2.33, "its N to the face's H": 1.88}, "its_most_stretched_bond": "Hf–N, by 11%", "bader_charge_of_the_bound_molecule_e": 0.07, "binding_energy_eV": {"r²SCAN+rVV10": -2.19, "rev-vdW-DF2": -1.83, "optB88-vdW": -2.14, "HSE06-D3(BJ)": -2.18, "ωB97M-V": -2.24, "spread": "0.41 eV (19%)"}, "vibrations": "calculated", "desorption": {"log10_rate_constant_per_second": {"r²SCAN+rVV10": [-2.5, 2.2, 5.5], "rev-vdW-DF2": [1.7, 5.7, 8.3], "optB88-vdW": [-1.9, 2.7, 5.9], "HSE06-D3(BJ)": [-2.4, 2.3, 5.5], "ωB97M-V": [-3.2, 1.7, 5.0], "spread": [4.9, 4.0, 3.3]}}}, "fastest_reaction_by_r²SCAN+rVV10_at_250_C": {"equation": "O–H* + Hf(NMe₂)₄ → O–Hf(NMe₂)₃* + HNMe₂", "doubts": ["Some of these results are doubtful; see the notes after them."], "sort": "exchange of its NMe₂ with the face's O–H", "lengths_at_its_top_Å": {"O–H, parting": 1.1, "H–N, forming": 1.5, "Hf–O, forming": 2.56}, "barrier_eV": {"r²SCAN+rVV10": 0.13, "rev-vdW-DF2": 0.16, "optB88-vdW": 0.12, "HSE06-D3(BJ)": 0.13, "ωB97M-V": 0.11, "spread": "0.05 eV (38%)"}, "desorption_barrier_of_the_by_product_eV": {"r²SCAN+rVV10": 1.08, "rev-vdW-DF2": 0.94, "optB88-vdW": 1.08, "HSE06-D3(BJ)": 0.92, "ωB97M-V": 1.17, "spread": "0.25 eV (23%)"}, "vibrations": "calculated and estimated", "notes_on_the_results": {"doubts": ["Another proposed path, which might be lower, came to nothing in DFT."]}}, "log10_rate_of_the_fastest_reaction_per_site_per_second": {"r²SCAN+rVV10": [4.1, 4.1, 4.0], "rev-vdW-DF2": [4.1, 4.1, 3.9], "optB88-vdW": [4.1, 4.1, 4.0], "HSE06-D3(BJ)": [4.1, 4.1, 4.0], "ωB97M-V": [4.1, 4.1, 4.0], "spread": [0.0, 0.0, 0.1]}, "other_reactions": [{"equation": "Hf(NMe₂)₄ → HfC₈H₂₄N₄(H)*, with what it took from the face in brackets", "no_result": "DFT followed it, but its top, its product or its rate was unsound, so its values are left out. As calculated it wasn't clearly faster than those that are given, though it might be."}, {"equation": "Hf(NMe₂)₄ → Hf(NMe₂)₃* + NMe₂*", "no_result": "DFT followed it, but its top, its product or its rate was unsound, so its values are left out. As calculated it wasn't clearly faster than those that are given, though it might be."}], "notes_on_the_results": {"doubts": ["The face has rearranged under the bound molecule, in that 1 of its Hf–O bonds parted. The binding includes that, and no barrier to it was searched for."]}}}, "inhibitor_on_the_clean_surfaces": {"Ru(0001)": {"cell": "1.01 nm², 64 atoms before the gas, 3×3 k-points and 510 eV", "whole_molecule": {"held_by": "1 bond between its N and the face's Ru", "shortest_distances_Å": {"its N to the face's Ru": 2.28}, "bader_charge_of_the_bound_molecule_e": 0.07, "binding_energy_eV": {"r²SCAN+rVV10": -1.54, "rev-vdW-DF2": -1.28, "optB88-vdW": -1.32, "spread": "0.26 eV (17%)"}, "vibrations": "calculated", "desorption": {"log10_prefactor_per_second_at_250_C": 17.0, "log10_rate_constant_per_second": {"r²SCAN+rVV10": [-0.3, 3.0, 5.3], "rev-vdW-DF2": [2.8, 5.5, 7.3], "optB88-vdW": [2.3, 5.1, 7.0], "spread": [3.1, 2.5, 2.0]}}}, "fastest_reaction_by_r²SCAN+rVV10_at_250_C": {"equation": "NMe₃ → C₃H₈N* + H*, by C–H scission", "doubts": ["Some of these results are doubtful; see the notes after them."], "sort": "scission of one of its C–H bonds", "lengths_at_its_top_Å": {"C–H, parting": 1.51}, "bader_charge_of_the_gas's_atoms_at_its_end_e": -0.5, "barrier_eV": {"r²SCAN+rVV10": 0.67, "rev-vdW-DF2": 0.64, "optB88-vdW": 0.76, "spread": "0.12 eV (18%)"}, "top_eV": {"r²SCAN+rVV10": -0.87, "rev-vdW-DF2": -0.64, "optB88-vdW": -0.57, "spread": "0.30 eV (34%)"}, "reaction_energy_eV": {"r²SCAN+rVV10": -1.97, "rev-vdW-DF2": -1.65, "optB88-vdW": -1.53, "spread": "0.44 eV (22%)"}, "vibrations": "calculated", "log10_prefactor_per_second_at_250_C": 12.8, "notes_on_the_results": {"doubts": ["By r²SCAN+rVV10 at 250 °C its H could return within a second, so its rate holds only if that H is carried off.", "Its reaction energy is that of a lower form of the product, to which no way was calculated."]}}, "log10_rate_of_the_fastest_reaction_per_site_per_second": {"r²SCAN+rVV10": [5.5, 5.5, 5.4], "rev-vdW-DF2": [5.5, 5.5, 5.4], "optB88-vdW": [5.1, 5.4, 5.4], "spread": [0.4, 0.1, 0.0]}}, "HfO₂": {"cell": "1.19 nm², 105 atoms before the gas, 1×1 k-points and 540 eV", "whole_molecule": {"held_by": "1 bond between its N and the face's Hf", "shortest_distances_Å": {"its N to the face's Hf": 2.56}, "bader_charge_of_the_bound_molecule_e": 0.04, "binding_energy_eV": {"r²SCAN+rVV10": -1.22, "rev-vdW-DF2": -0.99, "optB88-vdW": -1.19, "HSE06-D3(BJ)": -1.22, "ωB97M-V": -1.31, "spread": "0.32 eV (26%)"}, "vibrations": "calculated", "desorption": {"log10_prefactor_per_second_at_250_C": 17.2, "log10_rate_constant_per_second": {"r²SCAN+rVV10": [4.4, 6.9, 8.5], "rev-vdW-DF2": [7.0, 9.0, 10.3], "optB88-vdW": [4.7, 7.1, 8.7], "HSE06-D3(BJ)": [4.3, 6.8, 8.5], "ωB97M-V": [3.3, 6.0, 7.8], "spread": [3.7, 3.0, 2.5]}}}, "reactions": "None was found, of the sorts that are searched."}}, "inhibitor_layers": {"Ru(0001)": {"form": "a layer of C₃H₈N from NMe₃, held by C–Ru and N–Ru bonds (NMe₃ → C₃H₈N* + ½ H₂)", "molecules_in_the_cell": 5, "molecules_per_nm2": 3.2, "height_Å": 4.0, "bonds_to_the_face": {"C–Ru": {"for_each_molecule": 2.0, "mean_Å": 2.27}, "N–Ru": {"for_each_molecule": 1.0, "mean_Å": 2.25}}, "share_of_the_face_hidden_from_above": 0.82, "widest_opening_from_above_Å": 2.3, "widest_opening_with_one_missing_Å": 3.9, "energy_of_adding_the_first_eV": {"r²SCAN+rVV10": -1.31, "rev-vdW-DF2": -1.11, "optB88-vdW": -1.06, "spread": "0.25 eV (19%)"}, "loss_by_H₂O": {"equation": "C₃H₈N* + H₂O → NMe₃ + OH*", "doubts": ["Some of these results are doubtful; see the notes after them."], "top_eV": {"r²SCAN+rVV10": 0.41, "rev-vdW-DF2": 0.49, "optB88-vdW": 0.41, "spread": "0.08 eV (20%)"}, "reaction_energy_with_the_by_product_in_the_gas_eV": {"r²SCAN+rVV10": 0.58, "rev-vdW-DF2": 0.45, "optB88-vdW": 0.36, "spread": "0.22 eV (38%)"}, "the_same_with_the_product_settled_to_a_lower_form_which_the_rates_do_not_use_eV": {"r²SCAN+rVV10": 0.26, "rev-vdW-DF2": 0.16, "optB88-vdW": 0.1, "spread": "0.16 eV (62%)"}, "vibrations": "calculated", "log10_rate_per_molecule_per_second": {"r²SCAN+rVV10": [-2.2, -1.3, -0.7], "rev-vdW-DF2": [-3.1, -2.1, -1.3], "optB88-vdW": [-2.2, -1.3, -0.7], "spread": [0.9, 0.8, 0.6]}, "notes_on_the_results": {"doubts": ["This is of H₂O's binding. The face has rearranged under the bound molecule, in that 1 of its Ru–C and 1 of its Ru–H bonds parted. The binding includes that, and no barrier to it was searched for.", "The layer is crowded, in that its weakest molecule gains 0.8 eV less than a lone one in r²SCAN+rVV10. Any one molecule's loss can relieve that, so a fast loss may only thin the layer."]}}}, "HfO₂": {"form": "a layer of whole NMe₃ molecules (NMe₃ → NMe₃*)", "doubts": ["Some of these results are doubtful; see the notes after them."], "molecules_in_the_cell": 2, "molecules_per_nm2": 1.7, "height_Å": 1.9, "bonds_to_the_face": {"N–Hf": {"for_each_molecule": 1.0, "mean_Å": 2.58}}, "share_of_the_face_hidden_from_above": 0.46, "widest_opening_from_above_Å": 5.9, "widest_opening_with_one_missing_Å": 9.1, "face's_protons_left_in_the_cell": {"O–H": 8}, "energy_of_adding_the_first_eV": {"r²SCAN+rVV10": -1.22, "rev-vdW-DF2": -1.0, "optB88-vdW": -1.2, "HSE06-D3(BJ)": -1.22, "ωB97M-V": -1.31, "spread": "0.31 eV (25%)"}, "notes_on_the_results": {"doubts": ["By r²SCAN+rVV10 this form wouldn't be taken up in 100 s at 100 Pa and then stay for a second, between 100 and 300 °C, so the layer may not form.", "The layer that we call full hides 46% of the face, not counting the face's own groups, and has an opening 5.9 Å wide. One more molecule can be added, and only our criterion on its energy stops the layer there."]}}}, "precursor_on_a_full_layer": {"Ru(0001)": {"cell": "1.57 nm², with 160 atoms in the slab and its layer, 2×2 k-points and a cutoff of 510 eV", "not_searched": ["The products of scission of its Hf–NMe₂ bond didn't keep their bonds as DFT relaxed them."], "whole_molecule": {"held_by": "no bond or hydrogen bond, going by distances", "shortest_distances_Å": {"its Hf to an inhibitor's H": 3.41}, "height_of_its_Hf_above_the_undisturbed_layer's_highest_heavy_atom_Å": 3.6, "bader_charge_of_the_bound_molecule_e": -0.02, "binding_energy_eV": {"r²SCAN+rVV10": -0.82, "rev-vdW-DF2": -0.68, "optB88-vdW": -0.95, "spread": "0.27 eV (33%)"}, "vibrations": "estimated", "desorption": {"log10_prefactor_per_second_at_250_C": 19.1, "log10_rate_constant_per_second": {"r²SCAN+rVV10": [10.7, 12.3, "at once"], "rev-vdW-DF2": [12.4, "at once", "at once"], "optB88-vdW": [9.1, 11.0, 12.3], "spread": [3.3, null, null]}}}, "fastest_reaction_by_r²SCAN+rVV10_at_250_C": {"equation": "Hf(NMe₂)₄ → C₈H₂₃HfN₄* + H*, by C–H scission", "doubts": ["Some of these results are doubtful; see the notes after them."], "sort": "scission of one of its C–H bonds", "lengths_at_its_top_Å": {"C–H, parting": 1.66}, "barrier_eV": {"r²SCAN+rVV10": 1.29, "rev-vdW-DF2": 1.4, "optB88-vdW": 1.44, "spread": "0.15 eV (12%)"}, "reaction_energy_eV": {"r²SCAN+rVV10": -0.17, "rev-vdW-DF2": 0.19, "optB88-vdW": -0.02, "spread": "0.36 eV (212%)"}, "vibrations": "estimated", "log10_prefactor_per_second_at_250_C": 11.6, "notes_on_the_results": {"doubts": ["By r²SCAN+rVV10 at 250 °C its H could return within a second, so its rate holds only if that H is carried off."]}}, "log10_rate_of_the_fastest_reaction_per_site_per_second": {"r²SCAN+rVV10": [-7.9, -7.1, -6.5], "rev-vdW-DF2": [-10.9, -9.5, -8.5], "optB88-vdW": [-8.0, -7.2, -6.6], "spread": [3.0, 2.4, 2.0]}}, "HfO₂": "It wasn't calculated, since this layer isn't shown to stay at any of these temperatures, by any of the methods."}, "precursor_on_a_layer_with_one_molecule_missing": {"Ru(0001)": {"cell": "1.57 nm², with 148 atoms in the slab and its layer, 2×2 k-points and a cutoff of 510 eV", "whole_molecule": {"held_by": "no bond or hydrogen bond, going by distances", "shortest_distances_Å": {"its H to the face's Ru": 2.32}, "height_of_its_Hf_above_the_undisturbed_layer's_highest_heavy_atom_Å": 2.7, "bader_charge_of_the_bound_molecule_e": -0.04, "binding_energy_eV": {"r²SCAN+rVV10": -1.09, "rev-vdW-DF2": -0.87, "optB88-vdW": -1.18, "spread": "0.31 eV (28%)"}, "vibrations": "estimated", "desorption": {"log10_prefactor_per_second_at_250_C": 19.1, "log10_rate_constant_per_second": {"r²SCAN+rVV10": [7.5, 9.7, 11.2], "rev-vdW-DF2": [10.1, 11.8, 13.0], "optB88-vdW": [6.4, 8.8, 10.4], "spread": [3.7, 3.0, 2.6]}}}, "fastest_reaction_by_r²SCAN+rVV10_at_250_C": {"equation": "Hf(NMe₂)₄ → C₈H₂₃HfN₄* + H*, by C–H scission", "doubts": ["Some of these results are doubtful; see the notes after them."], "sort": "scission of one of its C–H bonds", "lengths_at_its_top_Å": {"C–H, parting": 1.56}, "barrier_eV": {"r²SCAN+rVV10": 0.76, "rev-vdW-DF2": 0.79, "optB88-vdW": 0.89, "spread": "0.13 eV (17%)"}, "reaction_energy_eV": {"r²SCAN+rVV10": -1.12, "rev-vdW-DF2": -0.73, "optB88-vdW": -0.88, "spread": "0.39 eV (35%)"}, "vibrations": "estimated", "log10_prefactor_per_second_at_250_C": 12.4, "notes_on_the_results": {"doubts": ["By r²SCAN+rVV10 at 250 °C its H could return within a second, so its rate holds only if that H is carried off."]}}, "log10_rate_of_the_fastest_reaction_per_site_per_second": {"r²SCAN+rVV10": [2.2, 1.2, 0.6], "rev-vdW-DF2": [-0.7, -1.2, -1.4], "optB88-vdW": [1.8, 0.9, 0.3], "spread": [2.9, 2.4, 2.0]}}, "HfO₂": "It wasn't calculated, since this layer isn't shown to stay at any of these temperatures, by any of the methods."}, "comparison": {"about": "These are calculated steps on ideal slabs, and no forecast of whether or where a film grows, even where the methods agree. A rule that we built on such steps called 22 of 50 published cases of selective deposition rightly (44%), where always saying “no selectivity” gets 25. What follows comes from the same states as the rates above. The precursor's uptake is how often an empty site gains it for at least a second. Where the bound molecule stays that long, every collision is assumed to count, less any that a calculated saddle before that state turns back. Otherwise it's the collisions times the chance of its likeliest reaction that leaves its central atom there. It has a range where a product can fall back or carry that atom off, or where the whole molecule, if it ignored its neighbours, would fill most sites but leaves within a second, as the further step that uses that state up takes a second or no time. Where r²SCAN+rVV10 has a by-product leave within that second, its calculated exit is the further step, and gives no range. By our own criterion the inhibitor stays where a lone molecule takes the layer's form within 100 s at 100 Pa, and then can't return to the gas within a second. A form that loses an H to a metal, or an acidic one to a bare metallic nitride's N or a metal's adsorbed O (whose hop to the metal is assumed), stays instead unless it's over 0.2 eV uphill in free energy, with that H adsorbed or gone as H₂ at 0.1 Pa, and always where we lack the H's energy. The layer is then taken to be complete, unless heat removes one of its molecules, or takes one over the top of a scission on a metal (other than a β hydrogen's), within a second, which may only thin it, and the precursor then has no rate. Nor has it where a form that wouldn't last crosses such a top, or loses one of two fragments other than H, sooner than it returns to the gas. Otherwise, where no form stays the surface is taken to be clean, though a few molecules may still break there, and where only another form does, whose layer wasn't calculated, the precursor has no rate. A layer is full by our own cut-off on what a further molecule gains, and a missing molecule's site is as it was before the inhibitor came. Further bonds, cross-links and reactions of a molecule's leftover ligands are left out, and only a few sorts of loss were searched. A form that has given off a by-product is assumed not to return, though on a hydroxylated oxide it might, by taking a neighbouring OH's proton.", "the_inhibitor's_fate": {"Ru(0001)": {"note": "These leave out its decomposition, which has no calculated rate.", "r²SCAN+rVV10": ["stays unless it decomposes", "stays unless it decomposes", "stays but may not fill its layer"], "rev-vdW-DF2": ["stays but may not fill its layer", "stays but may not fill its layer", "stays but may not fill its layer"], "optB88-vdW": ["stays but may not fill its layer", "stays but may not fill its layer", "stays but may not fill its layer"]}, "HfO₂": {"r²SCAN+rVV10": ["doesn't stay", "doesn't stay", "doesn't stay"], "rev-vdW-DF2": ["doesn't stay", "doesn't stay", "doesn't stay"], "optB88-vdW": ["doesn't stay", "doesn't stay", "doesn't stay"], "HSE06-D3(BJ)": ["doesn't stay", "doesn't stay", "doesn't stay"], "ωB97M-V": ["doesn't stay", "doesn't stay", "doesn't stay"]}}, "log10_of_the_precursor's_uptake_on_Ru(0001)_over_that_on_HfO₂": {"without the inhibitor": {"r²SCAN+rVV10": [0.0, 0.0, 0.0], "rev-vdW-DF2": [0.0, 0.0, 0.2], "optB88-vdW": [0.0, 0.0, 0.0], "spread": [0.0, 0.0, 0.2]}}, "at_250_C": {"the inhibitor": "By r²SCAN+rVV10, on Ru(0001) the inhibitor stays unless it decomposes, and on HfO₂ it doesn't stay. On Ru(0001) H₂O removes a better-held molecule of the layer in about 10^1 s (C₃H₈N* + H₂O → NMe₃ + OH*, +0.6 eV), which may only thin it, as it's crowded. What that leaves can differ from the calculated gap. On Ru(0001) no rate is given for the layer's loss by heat.", "without the inhibitor": "By r²SCAN+rVV10, on Ru(0001) the precursor binds by 4.0 eV and stays, and is assumed to be taken up at every collision, which is an upper limit, as any barrier on its way in is left out. On HfO₂ the precursor is taken up by reacting (O–H* + Hf(NMe₂)₄ → O–Hf(NMe₂)₃* + HNMe₂), at about 10^4 s⁻¹. Its calculated uptake is within tenfold on the two by all 3 methods. It's over 1 s⁻¹ on both by all 3 methods."}}, "run_times": {"about": "Measured hours of all the calculations that this pair draws on, most of which other records share. A card is a GPU.", "programs": ["dft", "dft", "PET-MAD-S 1.6.0", "simple-dftd3 1.7"], "r²SCAN+rVV10": {"core_hours": 1359.8}, "rev-vdW-DF2": {"core_hours": 171.72}, "optB88-vdW": {"core_hours": 175.58}, "HSE06-D3(BJ)": {"core_hours": 3.27, "card_hours": 0.11}, "ωB97M-V": {"core_hours": 9.45, "card_hours": 0.23}, "searches, and other runs": {"core_hours": 391.16, "card_hours": 0.23}}}